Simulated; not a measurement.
{"material": "amorphous B₄₃Al₂₇Si₂₃P₇ oxide", "family": "silicate glasses and oxynitrides", "design": {"base": "B", "second": "Al", "second_percent": 27, "third": "Si", "third_percent": 23, "fourth": "P", "fourth_percent": 7, "nitrogen": 0}, "nominal_atomic_percent": {"Al": 10.06, "B": 16.01, "O": 62.76, "P": 2.61, "Si": 8.57}, "method": "One cell of this glass, which learned potentials quenched from the melt and DFT then relaxed. One cell's values scatter about the glass's. Springs kept the hot anions from pairing. So fast a quench leaves more disorder than a real glass has, and the composition may really crystallise or unmix. VASP then calculated the cells in r²SCAN+rVV10 at one k-point, without spin. A cell counts as relaxed if no force is over 0.15 eV/Å. A learned potential proposes how the ions follow a strain or a field, and directions in which it slides are pinned. That can leave one cell's modulus a fifth too high. The moduli are Voigt's averages, an upper bound. Neighbours are counted within 1.32 times the cation's usual distance to its three nearest anions, and their means are over the cations. The mean bond length averages each kind of bond's median. The formation energy is from the elements' crystals and molecules, whose runs had their own cutoff and k-meshes, with no correction. The electrons' responses are plain r²SCAN's. The spectrum is of independent electrons on a finer mesh, with the empty bands raised by HSE06's shift. Tauc's line is fitted where α is 30,000 to 200,000 per cm, and no gap is given where it ends well below the cells' lowest transitions. The index is at 633 nm, from ε∞ in a finite field, with that spectrum's dispersion.", "check_against_measurements": {"summary": "Against measurements on dense films and bulk glasses of oxides and oxynitrides, this method's mean error, and its root-mean-square error in a change, were: density 1% low and 5% (45 cases); Young's modulus 18% low and 21% (29 cases); index 1% high and 3% (34 cases); dielectric constant κ 3% low and 37% (76 cases); Tauc gap 13% low and 23% (31 cases, and 1 with no value). Over amorphous materials of all sorts, they were 1% high and 2% for 50 bond lengths, and 1% high and 13% for 53 coordination numbers. No formation energy or thermal conductivity was compared.", "properties": {"density": {"bar": "met", "least_change_taken_as_resolved": "12%"}, "Young's modulus": {"bar": "missed, with an error in a change of 21% (23% among films), against a bar of 11% and 64% for predicting no change", "least_change_taken_as_resolved": "26%"}, "refractive index": {"bar": "missed, with an error in a change of 4.1% among films, against a bar of 3.5% and 19% for predicting no change", "least_change_taken_as_resolved": "7%"}, "dielectric constant κ": {"bar": "missed, with an error in a change of 37% (45% among films), against a bar of 15% and 90% for predicting no change", "least_change_taken_as_resolved": "57%"}, "Tauc gap": {"bar": "missed, with an error in a change of 23%, against a bar of 9% and 39% for predicting no change", "least_change_taken_as_resolved": "26%"}, "mean bond length": {"bar": "missed, with an error in a change of 2.7% among films, against a bar of 2% and 22% for predicting no change", "least_change_taken_as_resolved": "4%"}, "mean coordination number": {"bar": "missed, with an error in a change of 13% (15% among films), against a bar of 10% and 69% for predicting no change", "least_change_taken_as_resolved": "17%"}}}, "atoms_in_the_cell": {"Al": 10, "B": 16, "O": 62, "P": 2, "Si": 9}, "density_g_per_cm3": 2.151, "youngs_modulus_gpa": 43.492, "mean_coordination": 3.622, "mean_bond_length_angstrom": 1.569, "formation_energy_ev_per_atom": -2.767, "bulk_modulus_gpa": 23.253, "shear_modulus_gpa": 18.3, "failures": [], "structure_from_the_learned_potential": {"cubic_cell_side_angstrom": 11.061, "positions_angstrom": {"Al": [[9.148, 10.919, 10.029], [0.396, 6.407, 8.661], [3.953, 10.495, 9.572], [1.868, 1.043, 10.354], [0.968, 9.243, 5.34], [6.154, 1.465, 3.317], [6.057, 5.908, 0.713], [9.176, 3.85, 6.786], [10.086, 10.839, 7.394], [0.948, 9.553, 8.63]], "B": [[1.81, 0.264, 2.099], [5.48, 9.107, 6.551], [2.725, 7.983, 4.656], [4.612, 4.208, 9.732], [6.26, 7.2, 5.425], [9.232, 6.54, 1.993], [7.633, 7.808, 3.322], [7.065, 5.727, 7.221], [2.989, 7.822, 9.173], [10.934, 10.013, 3.054], [10.404, 7.334, 11.011], [1.654, 7.209, 1.037], [10.57, 2.269, 10.842], [7.337, 3.772, 2.197], [0.961, 6.299, 5.827], [6.319, 6.19, 9.517]], "O": [[0.508, 7.749, 0.522], [3.156, 0.083, 2.448], [6.87, 6.098, 5.898], [1.588, 7.885, 8.816], [5.605, 0.355, 2.027], [4.945, 1.287, 4.57], [1.038, 5.344, 4.856], [10.184, 6.937, 9.785], [10.68, 3.243, 0.717], [2.035, 10.571, 9.504], [6.301, 3.017, 2.573], [9.613, 1.361, 10.745], [0.233, 6.302, 6.945], [0.901, 10.929, 3.03], [7.204, 4.955, 1.526], [3.392, 6.68, 9.819], [2.57, 9.306, 4.615], [4.122, 10.363, 0.276], [5.528, 11.028, 8.996], [8.202, 0.085, 8.568], [8.641, 3.348, 2.464], [0.103, 3.711, 3.251], [3.522, 7.202, 3.891], [7.659, 8.881, 2.476], [2.061, 2.921, 7.954], [4.831, 6.618, 1.668], [1.278, 5.174, 9.461], [10.794, 9.215, 4.128], [8.0, 4.856, 7.548], [9.019, 10.822, 6.038], [10.037, 5.515, 1.727], [3.442, 1.443, 9.641], [5.236, 7.86, 6.063], [1.977, 5.892, 0.859], [10.383, 10.049, 9.088], [3.518, 4.196, 10.566], [10.458, 3.75, 7.998], [6.747, 6.951, 10.518], [2.497, 8.058, 1.663], [4.676, 9.16, 2.401], [4.654, 10.152, 6.212], [6.609, 9.308, 7.316], [9.815, 4.486, 5.242], [7.59, 0.924, 4.136], [4.023, 1.487, 7.027], [6.564, 0.726, 6.632], [11.044, 1.18, 7.646], [10.102, 9.926, 1.963], [1.49, 0.834, 0.939], [8.512, 2.356, 6.276], [9.289, 7.565, 0.953], [8.319, 9.896, 0.07], [0.608, 2.238, 9.892], [0.475, 9.74, 6.914], [5.678, 4.996, 10.147], [4.636, 3.528, 8.571], [1.698, 7.472, 5.547], [8.551, 6.788, 3.129], [6.293, 6.342, 8.191], [0.733, 2.892, 5.553], [6.662, 7.768, 4.241], [3.807, 8.835, 8.925]], "P": [[4.408, 10.55, 1.748], [0.14, 4.006, 4.804]], "Si": [[8.067, 0.99, 5.643], [8.794, 9.204, 1.387], [6.741, 10.775, 8.025], [4.957, 0.677, 6.01], [0.476, 2.596, 8.142], [3.527, 2.35, 8.274], [10.078, 3.905, 2.055], [3.93, 7.696, 2.388], [2.485, 5.444, 10.442]]}}, "structure_relaxed_by_dft": {"cubic_cell_side_angstrom": 11.054, "positions_angstrom": {"Al": [[9.14, 10.908, 10.021], [0.382, 6.394, 8.662], [3.96, 10.476, 9.569], [1.878, 1.04, 10.343], [0.968, 9.233, 5.341], [6.15, 1.463, 3.303], [6.057, 5.913, 0.705], [9.173, 3.841, 6.776], [10.077, 10.825, 7.395], [0.95, 9.542, 8.629]], "B": [[1.816, 0.274, 2.097], [5.453, 9.083, 6.555], [2.734, 7.988, 4.651], [4.603, 4.208, 9.737], [6.223, 7.182, 5.422], [9.214, 6.545, 2.006], [7.61, 7.818, 3.336], [7.049, 5.71, 7.203], [2.985, 7.812, 9.176], [10.926, 10.015, 3.053], [10.383, 7.338, 11.015], [1.643, 7.215, 1.044], [10.566, 2.269, 10.833], [7.338, 3.781, 2.197], [0.964, 6.289, 5.826], [6.317, 6.192, 9.505]], "O": [[0.495, 7.754, 0.533], [3.167, 0.088, 2.44], [6.833, 6.071, 5.879], [1.58, 7.873, 8.818], [5.606, 0.369, 2.009], [4.939, 1.274, 4.551], [1.057, 5.323, 4.859], [10.167, 6.936, 9.787], [10.679, 3.252, 0.707], [2.042, 10.556, 9.503], [6.303, 3.02, 2.575], [9.606, 1.363, 10.724], [0.242, 6.288, 6.947], [0.909, 10.923, 3.029], [7.202, 4.967, 1.526], [3.379, 6.674, 9.84], [2.577, 9.313, 4.626], [4.127, 10.352, 0.277], [5.528, 11.01, 8.979], [8.209, 0.065, 8.544], [8.648, 3.357, 2.461], [0.117, 3.714, 3.242], [3.534, 7.209, 3.884], [7.65, 8.895, 2.49], [2.061, 2.916, 7.94], [4.832, 6.633, 1.645], [1.268, 5.167, 9.467], [10.791, 9.206, 4.124], [8.001, 4.853, 7.53], [9.025, 10.813, 6.026], [10.036, 5.529, 1.736], [3.45, 1.435, 9.622], [5.197, 7.833, 6.075], [1.958, 5.89, 0.876], [10.385, 10.042, 9.095], [3.505, 4.187, 10.57], [10.455, 3.744, 7.984], [6.746, 6.96, 10.503], [2.501, 8.063, 1.658], [4.684, 9.17, 2.399], [4.64, 10.141, 6.215], [6.595, 9.28, 7.307], [9.837, 4.456, 5.24], [7.583, 0.922, 4.123], [4.034, 1.492, 7.013], [6.565, 0.701, 6.611], [11.031, 1.177, 7.64], [10.088, 9.936, 1.961], [1.5, 0.847, 0.934], [8.498, 2.351, 6.275], [9.268, 7.571, 0.964], [8.301, 9.892, 0.068], [0.617, 2.234, 9.881], [0.479, 9.731, 6.918], [5.664, 5.0, 10.155], [4.627, 3.535, 8.568], [1.688, 7.469, 5.529], [8.522, 6.79, 3.137], [6.277, 6.32, 8.178], [0.769, 2.868, 5.521], [6.637, 7.792, 4.259], [3.81, 8.82, 8.916]], "P": [[4.413, 10.551, 1.743], [0.167, 3.988, 4.792]], "Si": [[8.067, 0.984, 5.63], [8.778, 9.211, 1.392], [6.742, 10.751, 8.009], [4.952, 0.668, 5.994], [0.477, 2.588, 8.144], [3.529, 2.349, 8.26], [10.084, 3.915, 2.048], [3.936, 7.706, 2.38], [2.471, 5.434, 10.456]]}}, "run_times": ["melt and quench on the learned potential PET-MAD-S 1.6 (with VASP's single points, to correct its pressure), 6 runs (97 to 102 atoms): 4,190 to 7,507 s each on 4 vCPUs (AMD EPYC).", "r²SCAN+rVV10 relaxation in VASP, 6 runs (97 to 102 atoms): 303 to 763 s each on 16 vCPUs (AMD EPYC, Intel Xeon).", "r²SCAN response to a field in VASP, 4 runs (97 to 102 atoms): 1,028 to 1,843 s each on 16 vCPUs (AMD EPYC, Intel Xeon).", "r²SCAN response to a field in VASP (again, by damped steps, as the Born charges had missed their sum rule), 4 runs (97 to 102 atoms): 1,520 to 2,591 s each on 16 vCPUs (AMD EPYC).", "r²SCAN+rVV10 force constants in VASP, 4 runs (97 to 102 atoms): 680 to 844 s each on 16 vCPUs (AMD EPYC).", "r²SCAN+rVV10 elastic constants in VASP, 4 runs (97 to 99 atoms): 855 to 1,152 s each on 16 vCPUs (AMD EPYC).", "HSE06 levels in VASP, 4 runs (97 to 102 atoms): 69 to 139 s each on 16 vCPUs (AMD EPYC, Intel Xeon).", "r²SCAN optical spectrum in VASP, 4 runs (97 to 102 atoms): 273 to 732 s each on 16 vCPUs (AMD EPYC, Intel Xeon).", "r²SCAN+rVV10 elastic constants in VASP, with no result, 2 runs: 1,095 to 1,283 s each on 16 vCPUs (AMD EPYC)."]}